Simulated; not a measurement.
{"material": "amorphous Al₅₆Hf₂₃La₁₆Sr₅ oxide", "family": "amorphous high-κ oxides", "design": {"base": "Al", "second": "La", "second_percent": 16, "third": "Sr", "third_percent": 5, "fourth": "Hf", "fourth_percent": 23, "nitrogen": 0}, "nominal_atomic_percent": {"Al": 21.62, "Hf": 8.88, "La": 6.18, "O": 61.39, "Sr": 1.93}, "method": "One cell of this glass, which learned potentials quenched from the melt and DFT then relaxed. One cell's values scatter about the glass's. Springs kept the hot anions from pairing. So fast a quench leaves more disorder than a real glass has, and the composition may really crystallise or unmix. VASP then calculated the cells in r²SCAN+rVV10 at one k-point, without spin. A cell counts as relaxed if no force is over 0.15 eV/Å. A learned potential proposes how the ions follow a strain or a field, and directions in which it slides are pinned. That can leave one cell's modulus a fifth too high. The moduli are Voigt's averages, an upper bound. Neighbours are counted within 1.32 times the cation's usual distance to its three nearest anions, and their means are over the cations. The mean bond length averages each kind of bond's median. The formation energy is from the elements' crystals and molecules, whose runs had their own cutoff and k-meshes, with no correction. The electrons' responses are plain r²SCAN's. The spectrum is of independent electrons on a finer mesh, with the empty bands raised by HSE06's shift. Tauc's line is fitted where α is 30,000 to 200,000 per cm, and no gap is given where it ends well below the cells' lowest transitions. The index is at 633 nm, from ε∞ in a finite field, with that spectrum's dispersion.", "check_against_measurements": {"summary": "Against measurements on dense films and bulk glasses of oxides and oxynitrides, this method's mean error, and its root-mean-square error in a change, were: density 1% low and 5% (45 cases); Young's modulus 18% low and 21% (29 cases); index 1% high and 3% (34 cases); dielectric constant κ 3% low and 37% (76 cases); Tauc gap 13% low and 23% (31 cases, and 1 with no value). Over amorphous materials of all sorts, they were 1% high and 2% for 50 bond lengths, and 1% high and 13% for 53 coordination numbers. No formation energy or thermal conductivity was compared.", "properties": {"density": {"bar": "met", "least_change_taken_as_resolved": "12%"}, "Young's modulus": {"bar": "missed, with an error in a change of 21% (23% among films), against a bar of 11% and 64% for predicting no change", "least_change_taken_as_resolved": "26%"}, "refractive index": {"bar": "missed, with an error in a change of 4.1% among films, against a bar of 3.5% and 19% for predicting no change", "least_change_taken_as_resolved": "7%"}, "dielectric constant κ": {"bar": "missed, with an error in a change of 37% (45% among films), against a bar of 15% and 90% for predicting no change", "least_change_taken_as_resolved": "57%"}, "Tauc gap": {"bar": "missed, with an error in a change of 23%, against a bar of 9% and 39% for predicting no change", "least_change_taken_as_resolved": "26%"}, "mean bond length": {"bar": "missed, with an error in a change of 2.7% among films, against a bar of 2% and 22% for predicting no change", "least_change_taken_as_resolved": "4%"}, "mean coordination number": {"bar": "missed, with an error in a change of 13% (15% among films), against a bar of 10% and 69% for predicting no change", "least_change_taken_as_resolved": "17%"}}}, "atoms_in_the_cell": {"Al": 22, "Hf": 9, "La": 6, "O": 62, "Sr": 2}, "density_g_per_cm3": 5.412, "youngs_modulus_gpa": 106.773, "mean_coordination": 5.462, "mean_bond_length_angstrom": 2.073, "formation_energy_ev_per_atom": -3.433, "static_dielectric_constant": 14.602, "refractive_index": 1.84, "tauc_gap_ev": 5.899, "bulk_modulus_gpa": 72.923, "shear_modulus_gpa": 42.506, "electronic_dielectric_constant": 3.315, "hse06_gap_between_levels_at_gamma_ev": 5.468, "failures": [], "structure_from_the_learned_potential": {"cubic_cell_side_angstrom": 10.906, "positions_angstrom": {"Al": [[10.69, 9.951, 7.115], [3.256, 0.601, 10.358], [5.677, 5.31, 4.99], [0.666, 4.878, 10.224], [6.233, 4.83, 7.959], [0.703, 7.714, 1.445], [0.723, 5.53, 3.871], [8.982, 8.916, 0.772], [8.627, 0.775, 7.371], [0.236, 1.308, 2.891], [3.618, 3.932, 4.109], [0.725, 2.116, 10.772], [6.003, 10.855, 8.909], [7.415, 7.753, 5.296], [6.833, 9.803, 2.984], [8.405, 4.676, 5.126], [10.185, 3.077, 8.92], [5.331, 7.698, 6.91], [9.938, 4.04, 1.936], [0.383, 10.181, 10.061], [10.465, 2.885, 5.984], [1.879, 10.493, 1.874]], "Hf": [[8.448, 5.885, 10.133], [1.631, 7.466, 9.51], [5.521, 3.028, 10.195], [4.844, 6.87, 10.268], [2.08, 1.291, 5.359], [2.927, 9.904, 7.59], [10.222, 6.448, 6.777], [8.259, 8.637, 8.41], [8.805, 1.133, 4.204]], "La": [[6.383, 5.019, 1.845], [3.681, 7.91, 3.389], [10.323, 8.73, 4.126], [4.675, 1.284, 2.416], [8.226, 1.094, 0.716], [2.85, 4.921, 1.386]], "O": [[6.933, 8.499, 6.835], [9.301, 0.082, 5.877], [1.421, 6.466, 2.517], [9.936, 8.04, 1.945], [0.906, 1.045, 1.274], [4.193, 10.796, 9.027], [6.605, 9.276, 9.277], [3.911, 8.629, 6.516], [7.17, 4.436, 9.405], [1.937, 4.272, 3.865], [6.7, 6.73, 0.029], [9.453, 10.436, 8.36], [4.26, 3.481, 2.466], [3.461, 8.138, 9.181], [0.947, 6.527, 7.907], [0.536, 6.773, 5.112], [0.4, 6.525, 0.043], [1.53, 0.644, 9.831], [10.067, 4.828, 3.48], [6.908, 0.632, 7.503], [6.896, 4.702, 6.366], [3.926, 7.166, 1.089], [3.496, 0.632, 6.644], [10.001, 10.826, 3.094], [6.486, 2.826, 1.103], [5.754, 7.058, 5.27], [0.937, 9.341, 8.5], [6.416, 1.185, 10.053], [5.117, 9.64, 3.145], [0.557, 3.82, 0.862], [1.908, 0.573, 3.402], [7.835, 8.921, 4.101], [1.517, 8.962, 2.643], [8.55, 2.814, 5.181], [10.008, 4.771, 9.315], [9.65, 2.217, 7.515], [1.217, 8.931, 0.128], [1.302, 2.759, 6.486], [9.983, 4.556, 6.205], [7.045, 0.692, 3.333], [3.377, 10.705, 1.01], [8.738, 4.885, 0.968], [1.237, 10.401, 6.222], [4.335, 4.382, 5.679], [3.767, 2.221, 10.776], [9.824, 10.306, 0.085], [9.614, 2.332, 2.392], [8.645, 6.533, 5.248], [4.46, 5.686, 3.52], [2.375, 5.541, 9.882], [3.745, 2.129, 4.517], [5.329, 6.39, 8.125], [4.796, 4.901, 10.785], [9.828, 8.492, 6.692], [9.897, 2.046, 10.287], [1.046, 3.255, 9.356], [0.022, 1.865, 4.583], [7.559, 9.709, 1.402], [5.064, 3.481, 8.234], [7.029, 4.751, 3.952], [8.566, 6.639, 8.122], [8.938, 7.931, 10.216]], "Sr": [[2.725, 4.349, 7.685], [5.509, 2.185, 6.217]]}}, "structure_relaxed_by_dft": {"cubic_cell_side_angstrom": 10.883, "positions_angstrom": {"Al": [[10.698, 9.915, 7.068], [3.175, 0.629, 10.226], [5.768, 5.243, 4.993], [0.683, 4.952, 10.166], [6.26, 4.78, 7.923], [0.682, 7.715, 1.475], [0.7, 5.512, 3.966], [8.918, 8.938, 0.801], [8.687, 0.781, 7.435], [0.272, 1.277, 2.86], [3.627, 3.927, 4.096], [0.698, 2.158, 10.721], [5.955, 10.808, 8.918], [7.432, 7.736, 5.333], [6.809, 9.817, 3.047], [8.541, 4.661, 5.002], [10.125, 3.162, 8.902], [5.309, 7.613, 6.876], [9.915, 4.041, 1.958], [0.224, 10.244, 9.926], [10.518, 2.839, 5.981], [1.817, 10.389, 1.692]], "Hf": [[8.378, 5.896, 10.144], [1.659, 7.551, 9.539], [5.457, 3.022, 10.166], [4.795, 6.862, 10.224], [2.121, 1.219, 5.279], [2.94, 9.788, 7.477], [10.165, 6.41, 6.867], [8.22, 8.64, 8.412], [8.832, 1.107, 4.22]], "La": [[6.329, 4.993, 1.838], [3.675, 7.889, 3.456], [10.322, 8.663, 4.148], [4.571, 1.242, 2.37], [8.16, 1.148, 0.748], [2.795, 4.953, 1.392]], "O": [[6.88, 8.48, 6.847], [9.366, 0.083, 5.937], [1.314, 6.433, 2.576], [9.885, 8.044, 1.954], [0.881, 1.064, 1.223], [4.142, 10.795, 8.916], [6.549, 9.225, 9.3], [3.861, 8.459, 6.387], [7.154, 4.405, 9.408], [1.932, 4.284, 3.96], [6.645, 6.717, 0.056], [9.583, 10.439, 8.427], [4.163, 3.463, 2.42], [3.494, 8.163, 9.086], [0.9, 6.583, 7.992], [0.535, 6.764, 5.2], [0.46, 6.575, 0.07], [1.435, 0.701, 9.74], [10.003, 4.797, 3.552], [6.974, 0.569, 7.563], [6.959, 4.659, 6.345], [3.799, 7.187, 1.029], [3.583, 0.47, 6.471], [10.014, 10.782, 3.109], [6.421, 2.818, 1.103], [5.804, 6.994, 5.25], [0.983, 9.326, 8.456], [6.324, 1.16, 10.072], [5.087, 9.622, 3.178], [0.534, 3.871, 0.855], [1.955, 0.535, 3.298], [7.831, 8.925, 4.146], [1.542, 8.914, 2.637], [8.641, 2.805, 5.172], [9.981, 4.872, 9.269], [9.653, 2.248, 7.516], [1.141, 9.066, 0.164], [1.371, 2.634, 6.499], [10.09, 4.535, 6.204], [7.026, 0.715, 3.4], [3.344, 10.694, 0.889], [8.72, 4.894, 0.991], [1.261, 10.279, 6.122], [4.399, 4.336, 5.652], [3.667, 2.254, 10.659], [9.718, 10.337, 0.108], [9.609, 2.327, 2.415], [8.675, 6.522, 5.266], [4.485, 5.656, 3.494], [2.412, 5.591, 9.842], [3.764, 2.121, 4.485], [5.307, 6.317, 8.102], [4.767, 4.893, 10.764], [9.766, 8.466, 6.745], [9.825, 2.125, 10.266], [1.011, 3.33, 9.32], [0.091, 1.831, 4.557], [7.498, 9.718, 1.45], [5.091, 3.424, 8.185], [7.09, 4.712, 3.914], [8.446, 6.644, 8.132], [8.907, 7.936, 10.22]], "Sr": [[2.755, 4.32, 7.653], [5.551, 2.094, 6.166]]}}, "run_times": ["melt and quench on the learned potential PET-MAD-S 1.6 (with VASP's single points, to correct its pressure), 6 runs (101 atoms): 3,720 to 7,248 s each on 4 vCPUs (AMD EPYC, Intel Xeon).", "r²SCAN+rVV10 relaxation in VASP, 6 runs (101 atoms): 330 to 2,054 s each on 16 vCPUs (AMD EPYC).", "r²SCAN response to a field in VASP, 4 runs (101 atoms): 1,421 to 3,615 s each on 16 vCPUs (AMD EPYC).", "r²SCAN+rVV10 force constants in VASP, 4 runs (101 atoms): 1,158 to 1,304 s each on 16 vCPUs (AMD EPYC).", "r²SCAN+rVV10 elastic constants in VASP, 6 runs (101 atoms): 922 to 1,408 s each on 16 vCPUs (AMD EPYC, Intel Xeon).", "HSE06 levels in VASP, 4 runs (101 atoms): 208 to 315 s each on 16 vCPUs (AMD EPYC).", "r²SCAN optical spectrum in VASP, 4 runs (101 atoms): 834 to 1,377 s each on 16 vCPUs (AMD EPYC)."]}